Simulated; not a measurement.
{"formula": "Mg5Rh6Te", "space_group": "Cmmm", "property": "relaxed structure and formation energy", "method": {"name": "r²SCAN", "program": "dft", "known_error": "On alloys and other crystals with few anions or none in our tests, it missed measured formation enthalpies by 0.05 eV per atom and volumes by 1.5% on average. Its competing phases and elements may have used any of our builds. Put on one zero, their energies agreed within 0.13 meV per atom in nine of ten, but about one magnetic run in fifty ended in another state."}, "notes": ["A learned potential took the relaxation's first steps, and DFT finished it. No distortion of lower symmetry was looked for, except any that an order of spins or orbitals brings, so the crystal may be unstable against one.", "The values with spin–orbit coupling rest on a further run, with no atom moved. All the others leave it out.", "The hull is built from a list of measured and predicted phases of these elements, in the same method. Most of those were relaxed by a learned potential and then loosely by DFT, which in a few left the potential's cell as it was.", "In our tests the cohesive energies of 22 transition metals missed by 0.4 eV per atom on average, and a compound carries its elements' errors in proportion.", "The states at the Fermi level are averaged over about 0.1 eV.", "A label such as Mg1 counts that element's sites, in the structure's order.", "The formation energy is relative to hcp Mg, fcc Rh and trigonal Te.", "Our list of phases has no other structure of this formula, so none was compared."], "structure": {"cell": {"a": 4.405, "b": 13.179, "c": 6.204}, "sites": [["Mg", "2a", 0, 0, 0], ["Mg", "4i", 0, 0.3327, 0], ["Mg", "4j", 0, 0.3262, 0.5], ["Rh", "4l", 0, 0.5, 0.2574], ["Rh", "8n", 0, 0.1627, 0.2525], ["Te", "2d", 0, 0, 0.5]], "relaxed_in": "r²SCAN", "before_relaxation": {"source": "a guess, made by putting other elements into another crystal's structure, and relaxing or resizing it with learned potentials", "space_group": "Cmmm", "cell": {"a": 4.404, "b": 13.171, "c": 6.203}, "sites": [["Mg", "2a", 0, 0, 0], ["Mg", "4i", 0, 0.3334, 0], ["Mg", "4j", 0, 0.3261, 0.5], ["Rh", "4l", 0, 0.5, 0.2565], ["Rh", "8n", 0, 0.163, 0.2507], ["Te", "2d", 0, 0, 0.5]]}}, "values": {"formation_energy_eV_per_atom": -0.558, "energy_above_hull_meV_per_atom": 0, "cohesive_energy_eV_per_atom": 4.18, "band_gap_eV": 0.0, "states_at_fermi_level_per_eV_per_atom": 0.24, "unenhanced_sommerfeld_coefficient_mJ_per_K2_per_mol_of_atoms": 0.57, "density_g_per_cm3": 7.99, "volume_Å3_per_atom": 15.01, "magnetic_order": "none", "formation_energy_with_spin_orbit_eV_per_atom": -0.551, "band_gap_with_spin_orbit_eV": 0.0, "states_at_fermi_level_with_spin_orbit_per_eV_per_atom": 0.24, "dimensions_of_bonding": 3, "is_polar": false, "nearest_neighbours_Å": {"Rh–Te": 2.64, "Mg–Rh": 2.65}, "neighbours": {"Mg1": "8 Rh (4 at 2.66 and 4 at 2.72 Å), 2 Te at 3.10 Å and 4 Mg at 3.12 Å", "Mg2": "8 Rh (4 at 2.70, 2 at 2.72 and 2 at 2.73 Å) and 6 Mg (4 at 3.10 and 2 at 3.12 Å)", "Mg3": "8 Rh (2 at 2.65, 4 at 2.69 and 2 at 2.74 Å) and 4 Mg (2 at 2.98 and 2 at 3.10 Å)", "Rh1": "2 Te at 2.67 Å, 6 Mg (4 at 2.72 and 2 at 2.74 Å) and 6 Rh (1 at 3.01, 4 at 3.07 and 1 at 3.19 Å)", "Rh2": "1 Te at 2.64 Å, 7 Mg at 2.65 to 2.73 Å and 6 Rh (3 at 3.07, 1 at 3.13 and 2 at 3.18 Å)", "Te": "8 Rh (4 at 2.64 and 4 at 2.67 Å) and 6 Mg (2 at 3.10 and 4 at 3.18 Å)"}, "lowest_mixture_of_other_formulas": [{"formula": "MgRh", "space_group": "Pm-3m", "share_of_atoms": 0.5, "formation_energy_eV_per_atom": -0.467, "structure_is_from": "the Materials Project"}, {"formula": "MgRh3", "space_group": "Imm2", "share_of_atoms": 0.333, "formation_energy_eV_per_atom": -0.267, "structure_is_from": "the Materials Project"}, {"formula": "MgTe", "space_group": "P6_3mc", "share_of_atoms": 0.167, "formation_energy_eV_per_atom": -1.061, "structure_is_from": "the Materials Project"}], "energy_above_that_mixture_meV_per_atom": -58}, "notes_on_the_results": {"notes": ["The relaxed crystal is itself among the listed phases, one built by analogy with a form of Mg₅Rh₆Bi.", "No lower state came from starting with parallel spins."]}, "run_times": {"relaxation_and_ground_state": ["The learned potential PET-MAD, first guess at the structure, which DFT may not use (12 atoms): 8 s on 4 vCPUs (AMD EPYC).", "r²SCAN single point, 5 runs (12 atoms): from 16 s (200 k-points, light settings) to 36 s (480 k-points) on 4 vCPUs, summing to 2.1 min.", "r²SCAN relaxation (12 atoms, 192 k-points, 5 steps): 13 s on 16 vCPUs (AMD EPYC).", "r²SCAN single point with band energies (12 atoms, 270 k-points, bands at 204 k-points): 14 s on 16 vCPUs (AMD EPYC).", "r²SCAN single point with density of states (12 atoms, 144 k-points, 1,152-point k-mesh for the density of states): 13 s on 16 vCPUs (AMD EPYC).", "r²SCAN+SOC single point with density of states (12 atoms, 144 k-points, 1,152-point k-mesh for the density of states): 35 s on 16 vCPUs (AMD EPYC).", "Together these used 29 vCPU-minutes."]}}